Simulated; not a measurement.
{"material": "amorphous Si₅₃Al₄₇ oxynitride with 25% N", "nominal_atomic_percent": {"Al": 18.3, "N": 15.27, "O": 45.8, "Si": 20.63}, "how_its_cells_were_made": "The learned potential PET-MAD-S 1.6 cooled 6 melts of about 101 atoms (starting temperature 3600 to 4300 K) at 80 to 94 K/ps, with its pressure corrected to DFT's, to 45% of their starting temperature, and then to 300 K in a few ps. VASP, in r²SCAN+rVV10 without spin, then relaxed each glass's atoms and volume at 0 K. Springs kept the hot anions from pairing. So fast a quench leaves more disorder than a real glass has, and the composition may really crystallise or unmix.", "cell": "Number 2 of 6. One cell's values scatter about the glass's.", "atoms_in_the_cell": {"Al": 18, "N": 16, "O": 47, "Si": 22}, "structure": {"method": "A learned potential's quench, last relaxed in r²SCAN+rVV10 by our DFT code.", "cubic_cell_side_angstrom": 10.891, "positions_angstrom": {"Al": [[9.32, 8.44, 4.94], [9.99, 6.62, 10.38], [6.95, 2.5, 5.41], [3.93, 7.0, 6.12], [2.24, 2.66, 6.74], [10.0, 0.17, 9.61], [2.56, 6.03, 2.48], [2.18, 5.44, 10.35], [8.83, 2.68, 2.6], [5.49, 8.74, 8.8], [0.2, 3.99, 9.04], [4.01, 3.25, 3.94], [7.69, 6.71, 9.24], [6.37, 8.98, 4.09], [3.45, 1.67, 1.78], [8.93, 0.89, 5.29], [10.1, 3.47, 6.51], [1.63, 5.24, 5.36]], "N": [[9.65, 6.76, 3.96], [9.24, 7.55, 9.0], [7.92, 3.32, 1.08], [4.25, 0.12, 1.24], [4.61, 8.24, 4.78], [5.37, 3.18, 5.11], [2.88, 3.91, 5.34], [0.94, 8.47, 8.44], [2.06, 3.54, 9.66], [2.13, 6.72, 6.21], [2.99, 5.08, 1.03], [3.89, 2.97, 7.6], [10.51, 8.34, 6.34], [6.95, 5.54, 8.04], [9.57, 9.93, 0.13], [9.32, 0.9, 2.13]], "O": [[2.2, 9.65, 10.71], [4.14, 6.06, 3.42], [0.72, 0.7, 3.62], [4.77, 5.47, 6.62], [7.63, 5.81, 2.32], [2.64, 9.18, 6.5], [3.03, 1.81, 3.52], [1.21, 5.52, 3.54], [4.51, 3.15, 10.55], [6.04, 7.24, 9.56], [1.92, 1.89, 1.01], [0.81, 3.45, 7.4], [9.64, 10.2, 8.17], [9.56, 4.46, 7.97], [9.84, 4.07, 3.0], [7.97, 3.49, 6.47], [0.52, 1.15, 9.65], [8.52, 1.13, 10.4], [0.41, 5.52, 9.99], [9.5, 10.3, 4.44], [9.38, 7.45, 1.3], [3.01, 10.32, 4.23], [7.34, 0.8, 6.18], [8.29, 5.71, 10.66], [6.71, 9.72, 8.07], [3.09, 1.01, 9.79], [2.69, 7.07, 9.95], [6.97, 10.42, 1.07], [5.81, 5.09, 0.75], [4.6, 9.71, 9.8], [10.1, 1.84, 6.03], [8.11, 2.11, 4.15], [10.77, 4.72, 5.38], [5.02, 10.43, 6.19], [7.35, 9.14, 5.6], [10.04, 3.23, 10.22], [4.48, 3.18, 2.19], [2.06, 1.17, 5.93], [4.74, 7.57, 7.63], [5.98, 10.6, 3.48], [4.23, 5.18, 9.1], [5.32, 8.54, 2.31], [10.8, 9.37, 2.46], [2.69, 7.81, 2.49], [7.59, 3.18, 9.16], [0.46, 7.88, 0.12], [7.85, 8.34, 3.34]], "Si": [[6.62, 10.26, 6.59], [2.12, 0.77, 4.4], [1.33, 8.13, 6.77], [10.13, 8.64, 8.03], [5.58, 10.24, 1.95], [3.74, 3.56, 9.16], [4.38, 3.91, 6.27], [3.56, 10.56, 10.61], [7.92, 4.2, 7.93], [5.35, 6.09, 8.28], [1.71, 8.31, 9.93], [4.44, 4.25, 0.9], [8.57, 7.04, 2.71], [4.14, 7.7, 3.17], [1.79, 1.9, 10.3], [10.33, 10.81, 3.07], [7.4, 4.93, 0.97], [8.48, 0.11, 0.86], [8.53, 2.81, 10.45], [3.79, 9.65, 5.47], [10.45, 5.27, 3.86], [10.34, 8.8, 1.03]]}}, "density": {"method": "The volume that VASP's r²SCAN+rVV10 gave after the learned potential's quench.", "known_error": "It was 4% from the measured density (root mean square) in 45 oxide glasses and dense films.", "g_per_cm3": 2.67}, "thermal_conductivity": {"method": "Calculated by the harmonic theory of Allen and Feldman, in r²SCAN+rVV10 without spin, by our plane-wave PAW DFT code. That relaxed the cell's atoms again at its volume, to 0.003 eV/Å, and found its force constants by perturbation theory, at 500 eV and Γ. They were interpolated to 4×4×4 wavevectors, with the long-ranged forces of the Born charges. A mode's diffusivity sums its couplings to the others by the heat flux, and we gave that sum's delta function a Gaussian's standard deviation of 1.6 meV, which is four spacings of the lower half of the modes. The modes have Bose–Einstein statistics, and the structure is frozen at every temperature. Anharmonicity, the long free paths of sound waves, any electrons' heat and a film's interfaces are left out.", "known_error": "It usually reads low, and it failed its check on films. For about 55 bulk oxide glasses at room temperature, it gave a median 0.8 of the measured value, and 0.65 to 1.1 for eight in ten. About a quarter of those were measured as diffusivities, which we multiplied by our own heat capacities. For 19 oxide and nitride films the median was 0.8 too, but that range was 0.5 to 1.6, and it predicted the changes between one laboratory's films no better than assuming none. In–Zn and In–Ga–Zn oxides read 0.45 to 0.75, and no oxide of Hf or Zr could be checked. Other temperatures are nearly unchecked, and the cold values can be much lower still, as Si₃N₄'s was at 100 K.", "at_300_k_w_per_m_k": 1.12, "along_x_y_and_z_at_300_k_w_per_m_k": [1.24, 1.07, 1.05], "by_temperature_w_per_m_k": {"100 K": 0.478, "150 K": 0.716, "200 K": 0.892, "250 K": 1.02, "300 K": 1.12, "400 K": 1.25, "500 K": 1.33, "600 K": 1.38}}, "dielectric_response": {"method": "Perturbation theory in r²SCAN+rVV10 by our DFT code, on a shifted 2×2×2 mesh, with the ions' part from the harmonic modes at Γ. One soft mode can dominate that part in a cell.", "known_error": "These weren't themselves checked against measurements. In 356 oxide cells both constants were a median 2% above those of a method in VASP, whose static constant erred by about 25% against measured oxides. That one was 1.6 to 1.8 times too high for five of nine films with much La or Zr, and only 0.4 to 0.6 of the four highest measured constants, those of Nb₂O₅, SrTa₂O₆, LaLuO₃ and a bismuth borate.", "electronic_dielectric_constant": 2.76, "static_dielectric_constant": 6.53, "mean_born_charges_e": {"Al": 2.69, "N": -2.08, "O": -1.79, "Si": 3.14}}, "run_times": ["r²SCAN+rVV10 relaxation, perturbation theory with a field and Allen–Feldman sums in our DFT code (103 atoms): 354 s on 16 vCPUs (AMD EPYC)."]}